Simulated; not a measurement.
{"formula": "Sr6AgZn2", "space_group": "C2/m", "property": "relaxed structure and formation energy", "method": {"name": "r²SCAN", "program": "dft", "known_error": "On alloys and other crystals with few anions or none in our tests, it missed measured formation enthalpies by 0.05 eV per atom and volumes by 1.5% on average. Its competing phases and elements may have used any of our builds. Put on one zero, their energies agreed within 0.13 meV per atom in nine of ten, but about one magnetic run in fifty ended in another state."}, "notes": ["A learned potential took the relaxation's first steps, and DFT finished it. No distortion of lower symmetry was looked for, except any that an order of spins or orbitals brings, so the crystal may be unstable against one.", "The hull is built from a list of measured and predicted phases of these elements, in the same method. Most of those were relaxed by a learned potential and then loosely by DFT, which in a few left the potential's cell as it was.", "In our tests the cohesive energies of 22 transition metals missed by 0.4 eV per atom on average, and a compound carries its elements' errors in proportion.", "The states at the Fermi level are averaged over about 0.1 eV.", "A label such as Sr1 counts that element's sites, in the structure's order.", "The formation energy is relative to fcc Sr (ferromagnetic in r²SCAN, unlike the real metal; the moments lower that metal by about 8 meV per Sr atom), fcc Ag and hcp Zn.", "Our list of phases has no other structure of this formula, so none was compared.", "r²SCAN can give a metal moments that are too large, or that the real one lacks, and can choose the wrong order."], "values": {"formation_energy_eV_per_atom": -0.106, "energy_above_hull_meV_per_atom": 49, "cohesive_energy_eV_per_atom": 1.95, "band_gap_eV": 0.0, "states_at_fermi_level_per_eV_per_atom": 0.75, "unenhanced_sommerfeld_coefficient_mJ_per_K2_per_mol_of_atoms": 1.77, "density_g_per_cm3": 3.62, "volume_Å3_per_atom": 38.97, "magnetic_order": "ferrimagnetic", "kind_of_order_is_decided_in_this_method": true, "net_moment_μB_per_formula_unit": 0.33, "dimensions_of_bonding": 3, "is_polar": false, "nearest_neighbours_Å": {"Zn–Zn": 2.39, "Ag–Zn": 2.87, "Sr–Zn": 3.21, "Sr–Ag": 3.33}, "neighbours": {"Sr1": "3 Zn (1 at 3.30 and 2 at 3.48 Å), 2 Ag at 3.44 and 3.79 Å and 9 Sr at 3.83 to 4.31 Å", "Sr2 and Sr4": "3 Zn at 3.34 to 3.59 Å, 1 Ag at 3.52 to 3.54 Å and 9 Sr at 3.76 to 4.28 Å", "Sr3": "3 Zn (1 at 3.30 and 2 at 3.53 Å), 2 Ag at 3.41 and 3.93 Å and 9 Sr at 3.76 to 4.31 Å", "Sr5": "3 Zn (1 at 3.21 and 2 at 3.33 Å) and 10 Sr at 3.85 to 4.28 Å", "Sr6": "3 Zn (1 at 3.22, 1 at 3.49 and 1 at 3.52 Å), 1 Ag at 3.33 Å and 10 Sr at 3.80 to 4.30 Å", "Sr7": "2 Zn at 3.32 and 3.76 Å, 2 Ag at 3.44 and 3.45 Å and 9 Sr at 4.03 to 4.31 Å", "Sr8": "2 Zn at 3.40 and 3.76 Å, 2 Ag at 3.46 and 3.88 Å and 9 Sr at 3.97 to 4.30 Å", "Ag1": "8 Sr at 3.33 to 3.93 Å", "Ag2": "1 Zn at 2.87 Å and 8 Sr at 3.41 to 3.88 Å", "Zn1 and Zn2": "1 Zn at 2.39 to 2.41 Å and 8 Sr at 3.21 to 3.76 Å", "Zn3": "1 Ag at 2.87 Å and 8 Sr at 3.30 to 3.52 Å", "Zn4": "8 Sr at 3.33 to 3.40 Å"}, "energy_above_that_mixture_meV_per_atom": 49}, "structure": {"cell": {"a": 15.765, "b": 11.295, "c": 15.765, "beta": 91.44}, "sites": [["Sr", "4i", 0.0208, 0, 0.2943], ["Sr", "4i", 0.2075, 0, 0.4541], ["Sr", "4i", 0.2914, 0, 0.0268], ["Sr", "4i", 0.4509, 0, 0.208], ["Sr", "8j", 0.0873, 0.3298, 0.4111], ["Sr", "8j", 0.0881, 0.1682, 0.9138], ["Sr", "8j", 0.1564, 0.2708, 0.1608], ["Sr", "8j", 0.1586, 0.2349, 0.6563], ["Ag", "4i", 0.2067, 0, 0.7902], ["Ag", "4i", 0.2281, 0, 0.2322], ["Zn", "4g", 0, 0.394, 0], ["Zn", "4h", 0, 0.1066, 0.5], ["Zn", "4i", 0.0976, 0, 0.1018], ["Zn", "4i", 0.4153, 0, 0.4169]], "relaxed_in": "r²SCAN", "before_relaxation": {"source": "a calculated one from the Alexandria database", "space_group": "Immm", "cell": {"a": 10.924, "b": 11.111, "c": 11.473}, "sites": [["Sr", "8l", 0, 0.1895, 0.2537], ["Sr", "8m", 0.3107, 0, 0.33], ["Sr", "8n", 0.2642, 0.1749, 0], ["Ag", "2a", 0, 0, 0], ["Ag", "2c", 0.5, 0.5, 0], ["Zn", "4g", 0, 0.3373, 0], ["Zn", "4j", 0.5, 0, 0.1105]]}}, "notes_on_the_results": {"notes": ["The crystal's relaxation began in space group Immm with 18 atoms in the primitive cell, and didn't keep that symmetry."]}, "run_times": {"relaxation_and_ground_state": ["The learned potential PET-MAD, first guess at the structure, which DFT may not use (18 atoms): 14 s on 4 vCPUs (AMD EPYC).", "r²SCAN single point (18 atoms, 16 k-points, spin-polarised): 79 s on 4 vCPUs (Intel Xeon).", "r²SCAN single point, 11 runs (light settings): from 7 s (18 atoms, 72 k-points) to 15 min (72 atoms, 16 k-points, spin-polarised) on 16 vCPUs, summing to 45 min.", "r²SCAN relaxation, 5 runs (spin-polarised): from 79 s (18 atoms, 5×5×5 k-mesh, 2 steps) to 18 min (36 atoms, 96 k-points, 3 steps) on 16 vCPUs, summing to 37 min.", "r²SCAN single point with band energies (36 atoms, 96 k-points, bands at 71 k-points, spin-polarised): 14 min on 16 vCPUs (Intel Xeon).", "Together these used 26 vCPU-hours."]}}